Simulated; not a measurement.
{"formula": "Ta2VO6", "space_group": "P4_2/mnm", "property": "shifts of the vibrations at Γ with pressure", "method": {"name": "harmonic modes at Γ, from force constants by displacements in r²SCAN+U, in cells with 2% less and more volume, with the shape and atoms relaxed, in the same magnetic order", "program": "The DFT code, with our own scripts for the modes and their slopes", "known_error": "We haven't tested a magnet's slopes against measurement, but in 14 insulators without moments, half of 62 measured slopes, all under 10 cm⁻¹ per GPa, were met within 0.4."}, "notes": ["A Grüneisen parameter is −d ln ν/d ln V, and a slope is that times the frequency over the bulk modulus, both at zero pressure and 0 K.", "Under 50 cm⁻¹ neither a Grüneisen parameter nor a slope counts as a value, since a small error in the forces can change them much.", "In our tests, two codes' Grüneisen parameters differed by up to 0.15 for lines above 170 cm⁻¹, and mostly by up to 0.4 for those from 90 to 150, and none under 90 was compared. For a line near 90 cm⁻¹ that pressure softens fast, they were −5.9 and −4.4.", "Polar modes are taken at their transverse frequencies.", "The magnetic order lowers the symmetry, and so splits some lines. Their means are given.", "The values leave out spin–orbit coupling.", "The remaining notes are on the crystal's structure and ground state.", "In our tests on oxides, the gap in r²SCAN with a U missed measured ones by 0.5 eV on average, and was about as often too wide as too narrow.", "r²SCAN+U can choose the wrong magnetic order, or give one to a crystal that really has none."], "caution": "The crystal's structure or ground state is in some doubt; see the notes after the results.", "structure": {"cell": {"a": 4.778, "c": 9.149}, "sites": [["Ta", "4e", 0, 0, 0.3306], ["V", "2a", 0, 0, 0], ["O", "4f", 0.313, 0.313, 0], ["O", "8j", 0.2951, 0.2951, 0.3233]], "relaxed_in": "r²SCAN+U (U = 1 eV on V)", "starting_structure": "a measured one from the Crystallography Open Database"}, "values": {"highest_mode_slope_cm-1_per_GPa": 3.8, "highest_mode_gruneisen_parameter": 0.91, "least_gruneisen_parameter_of_modes_from_50_cm-1": -5.5, "modes": [{"frequency_cm-1": 42, "symmetry": "Eg", "allowed_in": "Raman", "gruneisen_parameter": null, "slope_cm-1_per_GPa": null, "kinetic_energy_and_motion": "Ta 99%"}, {"frequency_cm-1": 126, "symmetry": "B1u", "allowed_in": "neither Raman nor infrared", "gruneisen_parameter": -0.6, "slope_cm-1_per_GPa": -0.4, "kinetic_energy_and_motion": "Ta 85%"}, {"frequency_cm-1": 136, "symmetry": "B1g", "allowed_in": "Raman", "gruneisen_parameter": -5.5, "slope_cm-1_per_GPa": -3.6, "kinetic_energy_and_motion": "O 100%"}, {"frequency_cm-1": 151, "symmetry": "Eu", "allowed_in": "infrared", "gruneisen_parameter": -0.5, "slope_cm-1_per_GPa": -0.3, "kinetic_energy_and_motion": "Ta 56%, V 33%"}, {"frequency_cm-1": 189, "symmetry": "Eg", "allowed_in": "Raman", "gruneisen_parameter": 0.53, "slope_cm-1_per_GPa": 0.5, "kinetic_energy_and_motion": "Ta 89%"}, {"frequency_cm-1": 208, "symmetry": "A1u", "allowed_in": "neither Raman nor infrared", "gruneisen_parameter": -1.43, "slope_cm-1_per_GPa": -1.4, "kinetic_energy_and_motion": "O 100%"}, {"frequency_cm-1": 210, "symmetry": "B2g", "allowed_in": "Raman", "gruneisen_parameter": 1.17, "slope_cm-1_per_GPa": 1.2, "kinetic_energy_and_motion": "Ta 85%, O 15%"}, {"frequency_cm-1": 211, "symmetry": "Eu", "allowed_in": "infrared", "gruneisen_parameter": 1.84, "slope_cm-1_per_GPa": 1.9, "kinetic_energy_and_motion": "O 36%, V 34%, Ta 30%"}, {"frequency_cm-1": 219, "symmetry": "A2g", "allowed_in": "neither Raman nor infrared", "gruneisen_parameter": -1.1, "slope_cm-1_per_GPa": -1.2, "kinetic_energy_and_motion": "O 100%"}, {"frequency_cm-1": 237, "symmetry": "A1g", "allowed_in": "Raman", "gruneisen_parameter": 0.49, "slope_cm-1_per_GPa": 0.6, "kinetic_energy_and_motion": "Ta 98%"}, {"frequency_cm-1": 240, "symmetry": "Eg", "allowed_in": "Raman", "gruneisen_parameter": 0.57, "slope_cm-1_per_GPa": 0.7, "kinetic_energy_and_motion": "O 93%"}, {"frequency_cm-1": 240, "symmetry": "A2u", "allowed_in": "infrared", "gruneisen_parameter": 0.75, "slope_cm-1_per_GPa": 0.9, "kinetic_energy_and_motion": "V 36%, O 36%, Ta 28%"}, {"frequency_cm-1": 260, "symmetry": "B1u", "allowed_in": "neither Raman nor infrared", "gruneisen_parameter": 0.86, "slope_cm-1_per_GPa": 1.1, "kinetic_energy_and_motion": "V 82%"}, {"frequency_cm-1": 276, "symmetry": "Eu", "allowed_in": "infrared", "gruneisen_parameter": 1.92, "slope_cm-1_per_GPa": 2.6, "kinetic_energy_and_motion": "V 55%, O 31%"}, {"frequency_cm-1": 284, "symmetry": "Eu", "allowed_in": "infrared", "gruneisen_parameter": 0.59, "slope_cm-1_per_GPa": 0.8, "kinetic_energy_and_motion": "V 43%, O 41%, Ta 17%"}, {"frequency_cm-1": 307, "symmetry": "Eu", "allowed_in": "infrared", "gruneisen_parameter": 0.29, "slope_cm-1_per_GPa": 0.4, "kinetic_energy_and_motion": "O 82%, V 17%"}, {"frequency_cm-1": 311, "symmetry": "A2u", "allowed_in": "infrared", "gruneisen_parameter": 2.29, "slope_cm-1_per_GPa": 3.5, "kinetic_energy_and_motion": "V 53%, O 47%"}, {"frequency_cm-1": 316, "symmetry": "B1g", "allowed_in": "Raman", "gruneisen_parameter": 0.41, "slope_cm-1_per_GPa": 0.6, "kinetic_energy_and_motion": "O 100%"}, {"frequency_cm-1": 397, "symmetry": "B2u", "allowed_in": "neither Raman nor infrared", "gruneisen_parameter": -0.35, "slope_cm-1_per_GPa": -0.7, "kinetic_energy_and_motion": "O 100%"}, {"frequency_cm-1": 420, "symmetry": "B1u", "allowed_in": "neither Raman nor infrared", "gruneisen_parameter": 2.05, "slope_cm-1_per_GPa": 4.2, "kinetic_energy_and_motion": "O 90%"}, {"frequency_cm-1": 422, "symmetry": "A2g", "allowed_in": "neither Raman nor infrared", "gruneisen_parameter": 0.01, "slope_cm-1_per_GPa": 0.0, "kinetic_energy_and_motion": "O 100%"}, {"frequency_cm-1": 430, "symmetry": "Eg", "allowed_in": "Raman", "gruneisen_parameter": 1.16, "slope_cm-1_per_GPa": 2.4, "kinetic_energy_and_motion": "O 97%; stretches Ta–O"}, {"frequency_cm-1": 442, "symmetry": "Eu", "allowed_in": "infrared", "gruneisen_parameter": 1.75, "slope_cm-1_per_GPa": 3.8, "kinetic_energy_and_motion": "O 91%"}, {"frequency_cm-1": 447, "symmetry": "Eg", "allowed_in": "Raman", "gruneisen_parameter": 1.86, "slope_cm-1_per_GPa": 4.0, "kinetic_energy_and_motion": "O 98%"}, {"frequency_cm-1": 469, "symmetry": "A1g", "allowed_in": "Raman", "gruneisen_parameter": 1.34, "slope_cm-1_per_GPa": 3.0, "kinetic_energy_and_motion": "O 98%"}, {"frequency_cm-1": 509, "symmetry": "Eu", "allowed_in": "infrared", "gruneisen_parameter": 2.06, "slope_cm-1_per_GPa": 5.1, "kinetic_energy_and_motion": "O 92%; stretches Ta–O"}, {"frequency_cm-1": 515, "symmetry": "B2g", "allowed_in": "Raman", "gruneisen_parameter": 0.98, "slope_cm-1_per_GPa": 2.5, "kinetic_energy_and_motion": "O 90%"}, {"frequency_cm-1": 530, "symmetry": "A2u", "allowed_in": "infrared", "gruneisen_parameter": 1.45, "slope_cm-1_per_GPa": 3.7, "kinetic_energy_and_motion": "O 99%; stretches Ta–O"}, {"frequency_cm-1": 577, "symmetry": "Eg", "allowed_in": "Raman", "gruneisen_parameter": 1.49, "slope_cm-1_per_GPa": 4.2, "kinetic_energy_and_motion": "O 100%; stretches Ta–O"}, {"frequency_cm-1": 581, "symmetry": "Eu", "allowed_in": "infrared", "gruneisen_parameter": 1.76, "slope_cm-1_per_GPa": 5.0, "kinetic_energy_and_motion": "O 98%; stretches Ta–O"}, {"frequency_cm-1": 604, "symmetry": "B1u", "allowed_in": "neither Raman nor infrared", "gruneisen_parameter": 1.86, "slope_cm-1_per_GPa": 5.5, "kinetic_energy_and_motion": "O 100%; stretches Ta–O"}, {"frequency_cm-1": 622, "symmetry": "A1g", "allowed_in": "Raman", "gruneisen_parameter": 2.06, "slope_cm-1_per_GPa": 6.2, "kinetic_energy_and_motion": "O 100%; stretches Ta–O"}, {"frequency_cm-1": 651, "symmetry": "B1u", "allowed_in": "neither Raman nor infrared", "gruneisen_parameter": 0.54, "slope_cm-1_per_GPa": 1.7, "kinetic_energy_and_motion": "O 96%; stretches Ta–O"}, {"frequency_cm-1": 677, "symmetry": "B2g", "allowed_in": "Raman", "gruneisen_parameter": 1.04, "slope_cm-1_per_GPa": 3.4, "kinetic_energy_and_motion": "O 96%; stretches Ta–O"}, {"frequency_cm-1": 685, "symmetry": "A1g", "allowed_in": "Raman", "gruneisen_parameter": 1.08, "slope_cm-1_per_GPa": 3.6, "kinetic_energy_and_motion": "O 99%; stretches Ta–O"}, {"frequency_cm-1": 828, "symmetry": "A2u", "allowed_in": "infrared", "gruneisen_parameter": 0.88, "slope_cm-1_per_GPa": 3.5, "kinetic_energy_and_motion": "O 100%; stretches Ta–O"}, {"frequency_cm-1": 849, "symmetry": "B2g", "allowed_in": "Raman", "gruneisen_parameter": 0.91, "slope_cm-1_per_GPa": 3.8, "kinetic_energy_and_motion": "O 99%; stretches Ta–O"}], "bulk_modulus_GPa": 206, "percent_change_of_axes_for_1_percent_of_volume": {"a": 0.37, "c": 0.27}}, "ground_state": {"method": "r²SCAN+U", "program": "dft", "energy_above_hull_meV_per_atom": 0, "magnetic_order": "antiferromagnetic"}, "notes_on_the_results": {"notes": ["A separate calculation of its harmonic spectrum, by frozen waves, found no imaginary mode at its own wavevectors.", "The remaining notes are on the crystal's structure and ground state.", "Its volume ends 5% larger than in the measured structure from which it began, which is beyond the usual error.", "The lowest calculated mixture of competing phases rests on the fitted energy of V, with which that metal's compounds are usually off by 0.1 eV for each of its atoms, and seldom by over 0.3. Alloys and other metal-rich compounds of V are left out in r²SCAN+U, and one of them might lower the mixture."]}, "run_times": {"this_property": ["r²SCAN+U relaxation in a fixed cell, 6 runs (36 atoms, 90 k-points, spin-polarised): from 50 s (2 steps) to 83 s (4 steps) on 16 vCPUs (AMD EPYC), summing to 7.2 min.", "r²SCAN+U finite-difference Γ-point phonons with their ground state, 4 runs (36 atoms, spin-polarised): from 58 min (60 k-points) to 3.5 h (224 k-points) on 16 vCPUs (AMD EPYC), summing to 11 h.", "Together these used 175 vCPU-hours."]}}